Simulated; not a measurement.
{"fragment": "Si(CH3)3(OC(CH3)(CHC(CH3)(O)))", "formula": "SiC8H16O2", "face": "Cu(111)", "about": "Part of a network of reactions for the thermal atomic layer deposition of Cu on itself. The slab was cut from the crystal at rev-vdW-DF2's lattice (a = 3.608 Å), and is 6.2 Å thick, with its lowest 50% of atoms held. In rev-vdW-DF2's tests of this slab with Cl, CO and an adatom, a finer k-mesh than the energies' moved an energy of adsorption by up to 0.02 eV (1.4%), a wider cell (where the site was the same) by 0.03 eV (2.2%), and more held layers by 0.04 eV (3.0%), where the percentages are of those energies' mean size.", "method": "Plane-wave PAW DFT. rev-vdW-DF2 made the structures and vibrations, from starts that learned potentials proposed, and r²SCAN+rVV10, optB88-vdW and RPBE are single points on those structures. optB88-vdW is close kin to rev-vdW-DF2, so their agreement shows little, and RPBE has no dispersion, so it binds large fragments too weakly. A star marks what is adsorbed. Each fragment is alone in its cell on a clean face, where a film that grows is crowded and rough. Energies are electronic, with no zero-point energy unless they say so. The slab is Cu100, with its lowest 50 atoms held, in a cell of 1.41 nm² by 25 Å, with a dipole correction. Its k-mesh is 2×2 shifted for structures and 3×3 shifted for energies, which are extrapolated from a Gaussian smearing of 0.2 eV. Each energy had a search for lower electronic states. rev-vdW-DF2's also tested for a magnet, and the other methods have spin only where it found one. Free molecules and solids were relaxed in rev-vdW-DF2 too, in cells and meshes of their own, and each method has one cutoff for them and the slab. Atoms count as bonded within 1.22 times the sum of their covalent radii plus 0.1 Å, and hollows of different stacking aren't told apart. Wavenumbers are with the slab held still, so by the reduced mass the stretch of a bond to one of its atoms is too low, by up to about half where that atom is much the lighter.", "search": "The learned potential PET-MAD relaxed 112 starts, which were made by bringing the free molecule down onto the face, so a form that lies behind a barrier isn't among them. It then tried 96 changes to the lowest. Another learned potential relaxed 144 more starts. DFT relaxed 4 of the proposed structures.", "known_errors": ["Against 9 binding energies of H, O and small molecules on Ru, Rh and Ir, derived from measurements, the mean absolute error was 0.33 eV (29% of the mean size) in rev-vdW-DF2, 0.49 (43%) in r²SCAN+rVV10, 0.33 (29%) in optB88-vdW and 0.29 (25%) in RPBE. In rev-vdW-DF2, all of them were too strong. RPBE's error is mostly that of NH₃ and two alkanes, which it binds too weakly or not at all. In rev-vdW-DF2, 7 differences between them of over 0.2 eV (0.61 on average) were 25% off, and 100% had the right sign. So rev-vdW-DF2 missed our pass mark (0.2 eV and 25%, with differences under 50% off and 85% right in sign). Trends between faces are barely tested. No measured case had a halogen, a precursor or a large ligand, or was on Mo or a compound.", "A random 75 early fragments were searched again, about three times as hard and from another seed. In rev-vdW-DF2 that found a state over 0.1 eV lower (3% of a mean formation energy) in 6 of them, by at most 0.8 eV. The larger ones among them had had about 50 to 65 starts on PET-MAD, where later ones have 112."], "adsorption_energy_eV": {"reaction": "Si(CH3)3(OC(CH3)(CHC(CH3)(O)))(g) → Si(CH3)3(OC(CH3)(CHC(CH3)(O)))*", "rev-vdW-DF2": -1.04, "r²SCAN+rVV10": -1.37, "optB88-vdW": -1.25, "RPBE": 0.47, "range": "1.84 eV, 178% of their mean size (0.33 eV without RPBE)", "signs": "differ, but only by RPBE's"}, "formation_energy_eV": {"reaction": "8 CH4(g) + 2 H2O(g) + SiH4(g) → Si(CH3)3(OC(CH3)(CHC(CH3)(O)))* + 12 H2(g)", "rev-vdW-DF2": 4.66, "r²SCAN+rVV10": 5.07, "optB88-vdW": 4.28, "RPBE": 7.55, "range": "3.27 eV, 61% of their mean size (0.79 eV without RPBE)", "signs": "agree"}, "desorption": {"about": "Whole, by detailed balance with an ideal gas, assuming that every collision sticks with no barrier, on 15 sites a nm². It may react sooner. The adsorbate's atoms vibrate harmonically on a rigid slab, with imaginary modes and those under 50 cm⁻¹ raised to that, which understates the entropy of what is loosely bound.", "°C": [200, 300, 400], "rev-vdW-DF2_zero_point_change_on_adsorbing_eV": 0.02, "free_energy_of_adsorption_at_10_Pa_eV": {"rev-vdW-DF2": [0.43, 0.72, 1.02], "r²SCAN+rVV10": [0.1, 0.4, 0.69], "optB88-vdW": [0.22, 0.51, 0.81]}, "log10_rate_constant_per_s": {"rev-vdW-DF2": [8.3, 10.1, 11.3], "r²SCAN+rVV10": [4.9, 7.2, 8.9], "optB88-vdW": [6.1, 8.3, 9.8], "range": [3.4, 2.9, 2.4]}, "unbound_at_this_structure_or_too_weakly_bound_for_a_rate_in": ["RPBE"]}, "in_rev-vdW-DF2": {"bonded": "O to 1 Cu", "bonds_to_the_slab_Å": {"O6–Cu(s)": [2.09]}, "own_bonds_Å": {"C1–C5": 1.5, "C5–O6": 1.26, "C5–C7": 1.44, "C7–C9": 1.38, "C9–C10": 1.49, "C9–O14": 1.33, "O14–Si15": 1.71, "Si15–C16": 1.86, "Si15–C20": 1.87, "Si15–C24": 1.87}, "bader_charge_e": -0.04, "bader_charges_e": {"C1": 0.0, "C5": 0.84, "O6": -1.13, "C7": -0.06, "C9": 0.62, "C10": 0.01, "O14": -1.36, "Si15": 2.9, "C16": -0.74, "C20": -0.71, "C24": -0.75}, "work_function_eV": {"clean": 5.04, "with_it": 3.85}, "d_band_centre_of_the_bonded_atoms_when_clean_eV": -2.45, "largest_move_of_a_slab_atom_Å": 0.12, "wavenumbers_cm-1": "21 35 41 45 50 55 73 90 103 142 146 155 161 177 183 190 199 209 216 230 255 267 331 392 494 528 561 587 612 651 664 674 685 748 755 789 822 838 841 843 977 993 1001 1006 1007 1187 1243 1244 1251 1267 1334 1343 1373 1389 1391 1393 1396 1402 1409 1411 1415 1417 1422 1502 1556 2907 2908 2920 2921 2941 2973 2980 2993 3002 3013 3017 3019 3019 3041 3055 3068", "poses_and_their_eV_above_it_on_the_structures_mesh": [["O to 1 Cu", 0.0], ["O to 1 Cu", 0.12]], "structure_Å": "C1 0.00 0.00 3.54; H2 0.23 1.07 3.58; H3 -0.93 -0.13 2.96; H4 -0.19 -0.41 4.54; C5 1.11 -0.72 2.83; O6 1.92 -0.02 2.14; C7 1.29 -2.14 2.91; H8 2.27 -2.51 2.58; C9 0.40 -3.08 3.37; C10 0.76 -4.53 3.46; H11 0.54 -4.92 4.47; H12 0.16 -5.12 2.74; H13 1.82 -4.69 3.23; O14 -0.85 -2.72 3.67; Si15 -2.23 -3.46 4.36; C16 -3.58 -2.28 3.88; H17 -3.69 -2.23 2.79; H18 -3.38 -1.25 4.24; H19 -4.55 -2.60 4.30; C20 -1.93 -3.49 6.21; H21 -1.73 -2.48 6.59; H22 -1.08 -4.13 6.48; H23 -2.82 -3.87 6.73; C24 -2.54 -5.17 3.69; H25 -3.57 -5.48 3.96; H26 -1.85 -5.93 4.09; H27 -2.48 -5.19 2.59; Cu(s) 2.32 -0.34 0.12"}, "run_times": ["a search for a fragment's poses with the learned potential PET-MAD (127 atoms): 1,909 s on 16 vCPUs (Intel Xeon).", "relaxations with a learned potential, and not DFT (127 atoms): 26 s on one shared H100.", "rev-vdW-DF2 relaxation of a slab, 5 runs (100 to 127 atoms): 52 to 1,353 s each on 16 vCPUs (AMD EPYC).", "rev-vdW-DF2 single point on a slab, with a search for lower electronic states, 3 runs (100 to 127 atoms): 39 to 812 s each on 16 vCPUs (AMD EPYC, Intel Xeon).", "r²SCAN+rVV10 single point on a slab, with a search for lower electronic states, 2 runs (100 to 127 atoms): 264 to 477 s each on 16 vCPUs (AMD EPYC).", "optB88-vdW single point on a slab, with a search for lower electronic states, 2 runs (100 to 127 atoms): 194 to 232 s each on 16 vCPUs (Intel Xeon).", "RPBE single point on a slab, with a search for lower electronic states, 2 runs (100 to 127 atoms): 118 to 146 s each on 16 vCPUs (AMD EPYC, Intel Xeon).", "rev-vdW-DF2 force constants of an adsorbate by finite differences in the DFT code, 5 runs (127 atoms): 1,182 to 3,206 s each on 16 vCPUs (AMD EPYC, Intel Xeon)."]}